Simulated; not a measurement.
{"formula": "Ca2Ni2In", "space_group": "Immm", "property": "Bader charges", "method": {"name": "r²SCAN, with Bader's analysis of the density", "program": "our DFT code", "known_error": "In our tests on over 100 crystals, our DFT code's and VASP's mean charges of an element differed by 0.01 e in the median, and by about 0.3 e at most, in perchlorates, where our DFT code's match a calculation with all the electrons."}, "notes": ["A Bader charge is not an oxidation state: in a salt it's usually smaller, and in an alloy it also counts how the atoms share the space.", "Our own script averages the atoms' charges, and gives any maximum of the density on a bond between two like atoms of a non-metal or metalloid to those atoms.", "Electrons between the atoms, as in an electride, count as an atom's unless the density has a maximum there."], "caution": "The crystal's structure or ground state is in some doubt; see the notes after the results.", "values": {"mean_charges_e": {"Ca": 1.3, "Ni": -0.99, "In": -0.62}, "mean_basin_volumes_Å3": {"Ca": 14.6, "Ni": 22.9, "In": 29.0}}, "structure": {"cell": {"a": 4.246, "b": 5.543, "c": 8.841}, "sites": [["Ca", "4i", 0, 0, 0.2992], ["Ni", "4g", 0, 0.2824, 0], ["In", "2b", 0, 0.5, 0.5]], "relaxed_in": "r²SCAN", "starting_structure": "a calculated one from the Alexandria database"}, "ground_state": {"method": "r²SCAN", "program": "our DFT code", "energy_above_hull_meV_per_atom": 51, "magnetic_order": "none"}, "notes_on_the_results": {"notes": ["The remaining notes are on the crystal's structure and ground state.", "Another structure of this formula, one built by analogy with a form of Ca₂Pd₂In, in space group C2/c, lies 18 meV per atom below the crystal."]}, "run_times": {"this_property": ["Our DFT code, r²SCAN single point with Bader charges (5 atoms, 864 k-points): 35 s on 4 vCPUs (Intel Xeon)."]}}